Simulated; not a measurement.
{"formula": "Nb5Si2P", "space_group": "I4/mcm", "property": "plasma frequency and Fermi velocity", "method": {"name": "r²SCAN", "program": "The DFT code and BoltzTraP2 26.3.1", "known_error": "In our tests on 28 metals, its plasma frequencies missed the measured ones by 13% in the median and were mostly too high, most of all in the magnets Fe and FeSn, at 1.7 and 2.6 times the measured."}, "notes": ["BoltzTraP2 interpolated the bands from 520 irreducible k-points. The sums over the Fermi surface are at 300 K, without spin–orbit coupling. The plasma frequency is Drude's, unscreened. All electrons are taken to have one mean free path λ, which isn't calculated. Correlations that make electrons heavier are left out."], "structure": {"cell": {"a": 6.537, "c": 11.849}, "sites": [["Nb", "4c", 0, 0, 0], ["Nb", "16l", 0.1664, 0.6664, 0.1498], ["Si", "8h", 0.371, 0.871, 0], ["P", "4a", 0, 0, 0.25]], "relaxed_in": "r²SCAN", "starting_structure": "a calculated one from the Alexandria database"}, "values": {"plasma_frequency_eV": 4.62, "rms_fermi_velocity_1e5_m_per_s": 5.07, "resistivity_times_mean_free_path_1e-16_ohm_m2": 12.1, "lowest_plasma_frequency_eV": 4.48, "highest_plasma_frequency_eV": 4.89, "resistivity_times_mean_free_path_along_best_axis_1e-16_ohm_m2": 11.5, "resistivity_times_mean_free_path_along_worst_axis_1e-16_ohm_m2": 12.5}, "ground_state": {"method": "r²SCAN", "program": "dft", "energy_above_hull_meV_per_atom": 49, "magnetic_order": "none"}, "notes_on_the_results": {"notes": ["The plasma frequency is 4.48 eV in the ab plane and 4.89 along c, with a root mean square of 4.62. On their own k-mesh, these sums have 0.50 states per eV and atom at the Fermi level.", "The resistivity times λ is 12.5 × 10⁻¹⁶ Ω m² in the ab plane and 11.5 along c, with a harmonic mean of 12.1."]}, "run_times": {"this_property": ["r²SCAN single point with band energies, 7 runs (16 atoms, 200 k-points): from 8 s (bands at 38 k-points) to 30 s (bands at 320 k-points) on 16 vCPUs (AMD EPYC), summing to 2.5 min.", "BoltzTraP2, band interpolation and Boltzmann transport, 4 runs (16 atoms, 9 bands): from 5 s (38 irreducible k-points) to 10 s (520 irreducible k-points) on 4 vCPUs (AMD EPYC), summing to 29 s.", "Together these used 42 vCPU-minutes."]}}